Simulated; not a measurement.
{"formula": "Ga3VO7", "space_group": "R3m", "property": "relaxed structure and formation energy", "method": {"name": "r²SCAN", "program": "dft", "known_error": "On oxides and halides in our tests, it missed measured formation enthalpies by 0.07 eV per atom and volumes by 1% on average. Its competing phases and elements may have used one too. Put on one zero, their energies agreed within 0.13 meV per atom in nine of ten, but about one magnetic run in fifty ended in another state."}, "notes": ["A learned potential took the relaxation's first steps, and DFT finished it. No distortion of lower symmetry was looked for, except any that an order of spins or orbitals brings, so the crystal may be unstable against one.", "The hull is built from a list of measured and predicted phases of these elements, in the same method. Most of those were relaxed by a learned potential and then loosely by DFT, which in a few left the potential's cell as it was.", "In our tests the cohesive energies of 22 transition metals missed by 0.4 eV per atom on average, and a compound carries its elements' errors in proportion.", "A label such as O1 counts that element's sites, in the structure's order.", "The formation energy is relative to α-Ga, bcc V and O₂ molecules.", "Our list of phases has no other structure of this formula, so none was compared.", "In our tests on thirteen oxides of pentavalent V, the gap in r²SCAN was from 13% narrower than the measured one to 30% wider, and more often wider."], "values": {"formation_energy_eV_per_atom": -2.199, "energy_above_hull_meV_per_atom": 22, "cohesive_energy_eV_per_atom": 5.21, "band_gap_eV": 3.72, "gap_is_direct": false, "least_direct_gap_eV": 3.74, "density_g_per_cm3": 4.73, "volume_Å3_per_atom": 11.87, "magnetic_order": "none", "dimensions_of_bonding": 3, "is_polar": true, "nearest_neighbours_Å": {"V–O": 1.66, "Ga–O": 1.86}, "neighbours": {"Ga": "5 O at 1.86 to 2.03 Å [GaO₅ trigonal bipyramid]", "V": "4 O (3 at 1.66 and 1 at 1.79 Å) [VO₄ tetrahedron]", "O1": "1 V at 1.79 Å and 3 Ga at 2.03 Å", "O2": "3 Ga (1 at 1.91 and 2 at 1.94 Å)", "O3": "1 V at 1.66 Å and 1 Ga at 1.86 Å (V–O–Ga 154°)"}, "shortest_distances_of_other_pairs_Å": {"Ga–Ga": 3.03, "Ga–V": 3.32}, "lowest_mixture_of_other_formulas": [{"formula": "GaVO4", "space_group": "Cmcm", "share_of_atoms": 0.545, "formation_energy_eV_per_atom": -2.331, "structure_is_by_analogy": true}, {"formula": "Ga2O3", "space_group": "C2/m", "share_of_atoms": 0.455, "formation_energy_eV_per_atom": -2.087, "structure_is_from": "the Materials Project"}], "energy_above_that_mixture_meV_per_atom": 22}, "structure": {"cell": {"a": 8.074, "c": 6.941}, "sites": [["Ga", "9b", 0.1253, 0.8747, 0], ["V", "3a", 0, 0, 0.594], ["O", "3a", 0, 0, 0.8521], ["O", "9b", 0.2031, 0.7969, 0.774], ["O", "9b", 0.2201, 0.7799, 0.1869]], "relaxed_in": "r²SCAN", "before_relaxation": {"source": "a calculated one, made by putting other elements into a structure from the Materials Project or the Crystallography Open Database and relaxing it with the learned potential PET-OMat", "space_group": "R3m", "cell": {"a": 8.215, "c": 7.042}, "sites": [["Ga", "9b", 0.125, 0.875, 0], ["V", "3a", 0, 0, 0.592], ["O", "3a", 0, 0, 0.8521], ["O", "9b", 0.203, 0.797, 0.7727], ["O", "9b", 0.2199, 0.7801, 0.185]]}}, "notes_on_the_results": {"notes": ["Through its 5 O, Ga shares edges with 2 Ga, and corners with 4 Ga (Ga–O–Ga 126°) and 2 V. Through its 4 O, V shares corners with 6 Ga.", "No moments survive from a start with parallel spins.", "The band gap is indirect, from the zone-boundary point k = (0.5, 0, 0.5) to a point near k = (0, 0.01, 0.53). The least direct gap lies at the zone-boundary point k = (0.5, 0, 0.5). Here k is in the reciprocal axes of the conventional cell."]}, "run_times": {"relaxation_and_ground_state": ["r²SCAN single point, 2 runs (11 atoms): 9 s (80 k-points, spin-polarised) and 9 s (7×7×7 k-mesh) on 4 vCPUs (AMD EPYC).", "r²SCAN relaxation (11 atoms, 80 k-points, 6 steps): 10 s on 4 vCPUs (AMD EPYC).", "r²SCAN single point with band energies, 2 runs (11 atoms, 100 k-points): 10 s (bands at 42 k-points) and 12 s (bands at 68 k-points) on 4 vCPUs (AMD EPYC).", "Together these used 3.3 vCPU-minutes."]}}